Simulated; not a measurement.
{"formula": "Hf3Rh2CuZn3", "space_group": "P-62m", "property": "plasma frequency and Fermi velocity", "method": {"name": "r²SCAN", "program": "The DFT code and BoltzTraP2 26.3.1", "known_error": "In our tests on 28 metals, its plasma frequencies missed the measured ones by 13% in the median and were mostly too high, most of all in the magnets Fe and FeSn, at 1.7 and 2.6 times the measured."}, "notes": ["BoltzTraP2 interpolated the bands from 315 irreducible k-points. The sums over the Fermi surface are at 300 K, without spin–orbit coupling. The plasma frequency is Drude's, unscreened. All electrons are taken to have one mean free path λ, which isn't calculated. Correlations that make electrons heavier are left out."], "structure": {"cell": {"a": 7.175, "c": 3.262}, "sites": [["Hf", "3f", 0.4037, 0, 0], ["Rh", "2d", "1/3", "2/3", 0.5], ["Cu", "1a", 0, 0, 0], ["Zn", "3g", 0.7423, 0, 0.5]], "relaxed_in": "r²SCAN", "starting_structure": "a calculated one from the Alexandria database"}, "values": {"plasma_frequency_eV": 3.33, "rms_fermi_velocity_1e5_m_per_s": 3.88, "resistivity_times_mean_free_path_1e-16_ohm_m2": 19.4, "lowest_plasma_frequency_eV": 2.51, "highest_plasma_frequency_eV": 4.55, "resistivity_times_mean_free_path_along_best_axis_1e-16_ohm_m2": 12.1, "resistivity_times_mean_free_path_along_worst_axis_1e-16_ohm_m2": 27.7}, "ground_state": {"method": "r²SCAN", "program": "dft", "energy_above_hull_meV_per_atom": 12, "magnetic_order": "none"}, "notes_on_the_results": {"notes": ["The plasma frequency is 2.51 eV in the ab plane and 4.55 along c, with a root mean square of 3.33. On their own k-mesh, these sums have 0.46 states per eV and atom at the Fermi level.", "The resistivity times λ is 27.7 × 10⁻¹⁶ Ω m² in the ab plane and 12.1 along c, with a harmonic mean of 19.4."]}, "run_times": {"this_property": ["r²SCAN single point with band energies, 2 runs (9 atoms, 432 k-points): 29 s (bands at 64 k-points) and 38 s (bands at 132 k-points) on 4 vCPUs (AMD EPYC).", "r²SCAN single point with band energies, 3 runs (9 atoms, 432 k-points): from 23 s (bands at 315 k-points) to 27 s (bands at 320 k-points) on 16 vCPUs (AMD EPYC), summing to 75 s.", "BoltzTraP2, band interpolation and Boltzmann transport, 3 runs (9 atoms, 6 bands): from 4 s (64 irreducible k-points) to 6 s (315 irreducible k-points) on 4 vCPUs (AMD EPYC), summing to 15 s.", "Together these used 25 vCPU-minutes."]}}